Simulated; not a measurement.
{"formula": "AgZnF3", "space_group": "Pm-3m", "property": "infrared spectrum", "method": {"name": "r²SCAN, from the harmonic vibrations at Γ and the Born charges", "program": "dft", "known_error": "In our tests of r²SCAN on 200 measured infrared and Raman lines of 41 crystals, half of the frequencies were within 1.6% and nine in ten within 7%, soft ones worst, but no intensity was compared with a measurement."}, "notes": ["By symmetry, the optical modes are 3T1u, seen in infrared spectra alone; and T2u, seen in neither.", "Only a few kinds of bond are examined in naming a mode's motion, so it may also stretch others.", "The lines are at their harmonic, transverse frequencies. Stability away from Γ wasn't calculated. Intensities are areas, averaged over directions and for a mole of the formula as it's written. A relative one has the largest as 100, and is null where symmetry forbids the line. Only the main shares of the kinetic energy are given.", "The remaining notes are on the crystal's structure and ground state.", "A real form can lie above another if it is made at high pressure or temperature. DFT can also misrank two forms, as r²SCAN puts rutile above anatase, and hcp Co above bcc.", "r²SCAN puts Cu's and Ag's filled d levels too high, so such a compound's gap is typically 1 to 2 eV too narrow, and can close."], "caution": "Some of these results are doubtful; see the notes after them.", "values": {"infrared_active_lines": 3, "strongest_line_cm-1": 158, "its_intensity_km_per_mol": 427, "total_intensity_km_per_mol": 1059, "highest_polar_longitudinal_frequency_cm-1": 528, "lines": [{"frequency_cm-1": 36, "symmetry": "T1u", "relative_intensity": 54, "raman_active": false, "kinetic_energy": "Ag 51%, F 36%"}, {"frequency_cm-1": 81, "symmetry": "T2u", "relative_intensity": null, "raman_active": false, "kinetic_energy": "F 100%"}, {"frequency_cm-1": 158, "symmetry": "T1u", "relative_intensity": 100, "raman_active": false, "kinetic_energy": "F 52%, Zn 46%"}, {"frequency_cm-1": 480, "symmetry": "T1u", "relative_intensity": 94, "raman_active": false, "kinetic_energy": "F 88%", "motion": "stretches Zn–F"}]}, "structure": {"cell": {"a": 3.984}, "sites": [["Ag", "1a", 0, 0, 0], ["Zn", "1b", 0.5, 0.5, 0.5], ["F", "3c", 0, 0.5, 0.5]], "relaxed_in": "r²SCAN", "starting_structure": "a calculated one from the Materials Project"}, "ground_state": {"method": "r²SCAN", "program": "dft", "energy_above_hull_meV_per_atom": 33, "magnetic_order": "none"}, "notes_on_the_results": {"notes": ["The second strongest line, at 480 cm⁻¹, is 94% as strong as the strongest, so a small error could make them change places.", "The Born charges, as means over directions and each element's atoms, are 1.47 for Ag, 2.31 for Zn and −1.26 for F. A line's dipole needn't follow from the mean Born charges, since their principal values run from −1.60 to −1.09 for F. A flat surface's strongest phonon polariton, at which the permittivity is −1, lies at 514 cm⁻¹.", "The polar mode at 36 cm⁻¹ is so soft that a small error in the forces would move it far.", "The remaining notes are on the crystal's structure and ground state.", "The crystal lies 33 meV per atom above another structure of this formula, one built by analogy in space group R-3c."]}, "run_times": {"this_property": ["r²SCAN DFPT Γ-point phonons, permittivity and Born charges with their ground state (5 atoms, 256 k-points, further k-points of its own for the field's response): 26 s on 4 vCPUs (AMD EPYC)."]}}